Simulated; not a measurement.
{"formula": "ZrCuSi", "space_group": "P4/nmm", "property": "relaxed structure and formation energy", "method": {"name": "r²SCAN", "program": "dft", "known_error": "On alloys and other crystals with few anions or none in our tests, it missed measured formation enthalpies by 0.05 eV per atom and volumes by 1.5% on average. Its competing phases and elements may have used any of our builds. Put on one zero, their energies agreed within 0.13 meV per atom in nine of ten, but about one magnetic run in fifty ended in another state."}, "notes": ["A learned potential took the relaxation's first steps, and DFT finished it. No distortion of lower symmetry was looked for, except any that an order of spins or orbitals brings, so the crystal may be unstable against one.", "The hull is built from a list of measured and predicted phases of these elements, in the same method. Most of those were relaxed by a learned potential and then loosely by DFT, which in a few left the potential's cell as it was.", "In our tests the cohesive energies of 22 transition metals missed by 0.4 eV per atom on average, and a compound carries its elements' errors in proportion.", "The states at the Fermi level are averaged over about 0.1 eV.", "The formation energy is relative to ω-Zr (lower in r²SCAN than its usual form), fcc Cu and diamond Si."], "caution": "Some of these results are doubtful; see the notes after them.", "values": {"formation_energy_eV_per_atom": -0.71, "energy_above_hull_meV_per_atom": 0, "cohesive_energy_eV_per_atom": 5.46, "band_gap_eV": 0.0, "states_at_fermi_level_per_eV_per_atom": 0.36, "unenhanced_sommerfeld_coefficient_mJ_per_K2_per_mol_of_atoms": 0.84, "density_g_per_cm3": 6.5, "volume_Å3_per_atom": 15.58, "magnetic_order": "none", "dimensions_of_bonding": 3, "is_polar": false, "nearest_neighbours_Å": {"Cu–Si": 2.43, "Zr–Si": 2.76}, "neighbours": {"Zr": "5 Si (4 at 2.76 and 1 at 2.79 Å), 4 Cu at 2.97 Å and 8 Zr (4 at 3.34 and 4 at 3.76 Å)", "Cu": "4 Si at 2.43 Å, 4 Cu at 2.66 Å and 4 Zr at 2.97 Å [cuboctahedron]", "Si": "4 Cu at 2.43 Å and 5 Zr (4 at 2.76 and 1 at 2.79 Å)"}, "shortest_distances_of_other_pairs_Å": {"Si–Si": 3.76}, "lowest_mixture_of_other_formulas": [{"formula": "Zr2CuSi2", "space_group": "C2/m", "share_of_atoms": 0.833, "formation_energy_eV_per_atom": -0.812, "structure_is_from": "Alexandria"}, {"formula": "Cu", "share_of_atoms": 0.167}], "energy_above_that_mixture_meV_per_atom": -33}, "structure": {"origin_choice": 2, "cell": {"a": 3.756, "c": 6.624}, "sites": [["Zr", "2c", 0.25, 0.25, 0.3468], ["Cu", "2a", 0.75, 0.25, 0], ["Si", "2c", 0.25, 0.25, 0.7679]], "relaxed_in": "r²SCAN", "before_relaxation": {"source": "a calculated one from the Alexandria database", "space_group": "P4/nmm", "origin_choice": 2, "cell": {"a": 3.772, "c": 6.678}, "sites": [["Zr", "2c", 0.25, 0.25, 0.3478], ["Cu", "2a", 0.75, 0.25, 0], ["Si", "2c", 0.25, 0.25, 0.765]]}}, "notes_on_the_results": {"notes": ["Another structure of this formula, one from the Materials Project in space group Pnma, is level with the crystal, and has nearly the same volume.", "No lower state came from starting with parallel spins."]}, "run_times": {"relaxation_and_ground_state": ["The learned potential PET-MAD, first guess at the structure, which DFT may not use (6 atoms): 10 s on 4 vCPUs (AMD EPYC).", "r²SCAN single point, 5 runs (6 atoms): from 7 s (100 k-points, spin-polarised) to 12 s (968 k-points) on 4 vCPUs (AMD EPYC), summing to 47 s.", "r²SCAN relaxation (6 atoms, 384 k-points, 6 steps): 12 s on 4 vCPUs (AMD EPYC).", "r²SCAN relaxation (6 atoms, 968 k-points, 5 steps): 9 s on 16 vCPUs (AMD EPYC).", "r²SCAN single point with band energies (6 atoms, 486 k-points, bands at 234 k-points): 16 s on 4 vCPUs (AMD EPYC).", "Together these used 8.1 vCPU-minutes."]}}